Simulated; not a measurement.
{"formula": "Ba3SrSn2O6", "space_group": "P-3m1", "property": "infrared spectrum", "method": {"name": "r²SCAN, from the harmonic vibrations at Γ and the Born charges", "program": "dft", "known_error": "In our tests of r²SCAN on 200 measured infrared and Raman lines of 41 crystals, half of the frequencies were within 1.6% and nine in ten within 7%, soft ones worst, but no intensity was compared with a measurement."}, "notes": ["By symmetry, the optical modes are 4A1g + 5Eg, seen in Raman spectra alone; 5A2u + 6Eu, seen in infrared spectra alone; and A1u + A2g, seen in neither.", "Only a few kinds of bond are examined in naming a mode's motion, so it may also stretch others.", "The lines are at their harmonic, transverse frequencies, and a negative one is imaginary. Stability away from Γ wasn't calculated. Intensities are areas, averaged over directions and for a mole of the formula as it's written. A relative one has the largest as 100, and is null where symmetry forbids the line. Brackets give the direction of the field that is absorbed. Only the main shares of the kinetic energy are given.", "The values leave out spin–orbit coupling.", "The remaining notes are on the crystal's structure and ground state.", "The gap in r²SCAN is typically 20 to 30% too narrow, by our tests."], "caution": "Some of these results are doubtful; see the notes after them.", "values": {"infrared_active_lines": 11, "strongest_line_cm-1": null, "as_calculated_for_the_unstable_structure": {"strongest_line_cm-1": 553, "its_intensity_km_per_mol": 2852, "total_intensity_km_per_mol": 7486, "highest_polar_longitudinal_frequency_cm-1": 666, "lines": [{"frequency_cm-1": -124, "symmetry": "A2g", "relative_intensity": null, "raman_active": false, "kinetic_energy": "O 100%", "motion": "turns SnO₃ groups"}, {"frequency_cm-1": -100, "symmetry": "A1u", "relative_intensity": null, "raman_active": false, "kinetic_energy": "O 100%", "motion": "turns SnO₃ groups"}, {"frequency_cm-1": -20, "symmetry": "Eu (⊥ c)", "relative_intensity": 25, "raman_active": false, "kinetic_energy": "Ba 65%, O 25%"}, {"frequency_cm-1": -11, "symmetry": "Eg", "relative_intensity": null, "raman_active": true, "kinetic_energy": "Ba 55%, O 42%"}, {"frequency_cm-1": 87, "symmetry": "Eu (⊥ c)", "relative_intensity": 13, "raman_active": false, "kinetic_energy": "Ba 73%"}, {"frequency_cm-1": 88, "symmetry": "A2u (∥ c)", "relative_intensity": 3, "raman_active": false, "kinetic_energy": "Ba 82%"}, {"frequency_cm-1": 96, "symmetry": "A1g", "relative_intensity": null, "raman_active": true, "kinetic_energy": "Ba 90%"}, {"frequency_cm-1": 100, "symmetry": "Eg", "relative_intensity": null, "raman_active": true, "kinetic_energy": "Ba 37%, O 33%, Sn 30%"}, {"frequency_cm-1": 128, "symmetry": "Eu (⊥ c)", "relative_intensity": 14, "raman_active": false, "kinetic_energy": "O 75%, Sn 18%", "motion": "turns SnO₃ groups"}, {"frequency_cm-1": 133, "symmetry": "Eg", "relative_intensity": null, "raman_active": true, "kinetic_energy": "Sn 57%, O 38%", "motion": "turns SnO₃ groups"}, {"frequency_cm-1": 135, "symmetry": "A2u (∥ c)", "relative_intensity": 9, "raman_active": false, "kinetic_energy": "Ba 51%, Sr 21%, Sn 18%"}, {"frequency_cm-1": 166, "symmetry": "A1g", "relative_intensity": null, "raman_active": true, "kinetic_energy": "Sn 78%", "motion": "shifts SnO₃ groups"}, {"frequency_cm-1": 194, "symmetry": "Eu (⊥ c)", "relative_intensity": 6, "raman_active": false, "kinetic_energy": "Sr 79%"}, {"frequency_cm-1": 219, "symmetry": "A2u (∥ c)", "relative_intensity": 8, "raman_active": false, "kinetic_energy": "Sr 60%, Ba 18%, Sn 16%"}, {"frequency_cm-1": 245, "symmetry": "Eu (⊥ c)", "relative_intensity": 11, "raman_active": false, "kinetic_energy": "O 87%", "motion": "bends SnO₃ groups"}, {"frequency_cm-1": 271, "symmetry": "Eg", "relative_intensity": null, "raman_active": true, "kinetic_energy": "O 93%", "motion": "bends SnO₃ groups"}, {"frequency_cm-1": 294, "symmetry": "A2u (∥ c)", "relative_intensity": 44, "raman_active": false, "kinetic_energy": "O 76%, Sn 24%", "motion": "bends SnO₃ groups"}, {"frequency_cm-1": 377, "symmetry": "A1g", "relative_intensity": null, "raman_active": true, "kinetic_energy": "O 92%", "motion": "bends SnO₃ groups"}, {"frequency_cm-1": 553, "symmetry": "Eu (⊥ c)", "relative_intensity": 100, "raman_active": false, "kinetic_energy": "O 92%", "motion": "stretches Sn–O antisymmetrically"}, {"frequency_cm-1": 560, "symmetry": "Eg", "relative_intensity": null, "raman_active": true, "kinetic_energy": "O 94%", "motion": "stretches Sn–O antisymmetrically"}, {"frequency_cm-1": 627, "symmetry": "A2u (∥ c)", "relative_intensity": 28, "raman_active": false, "kinetic_energy": "O 94%", "motion": "stretches Sn–O symmetrically"}, {"frequency_cm-1": 681, "symmetry": "A1g", "relative_intensity": null, "raman_active": true, "kinetic_energy": "O 95%", "motion": "stretches Sn–O symmetrically"}]}}, "structure": {"cell": {"a": 6.256, "c": 7.099}, "sites": [["Ba", "1a", 0, 0, 0], ["Ba", "2d", "1/3", "2/3", 0.3818], ["Sr", "1b", 0, 0, 0.5], ["Sn", "2d", "1/3", "2/3", 0.8617], ["O", "6i", 0.1772, 0.8228, 0.7043]], "relaxed_in": "r²SCAN", "starting_structure": "a calculated one from the Alexandria database"}, "ground_state": {"method": "r²SCAN", "program": "dft", "energy_above_hull_meV_per_atom": 14, "magnetic_order": "none"}, "notes_on_the_results": {"notes": ["No line or strength counts as a value, since the structure is unstable.", "The Born charges, as means over directions and each element's atoms, are 2.64 for Ba, 2.82 for Sr, 1.69 for Sn and −2.35 for O. A line's dipole needn't follow from the mean Born charges, since their principal values run from −3.27 to −1.68 for O.", "An imaginary frequency means that in r²SCAN the crystal would distort along that vibration. Moving the atoms along the vibration at 124i cm⁻¹ would lower the space group to P-3."]}, "run_times": {"this_property": ["r²SCAN DFPT Γ-point phonons, permittivity and Born charges with their ground state (12 atoms, 100 k-points, further k-points of its own for the field's response): 36 s on 16 vCPUs (Intel Xeon)."]}}